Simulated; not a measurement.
{"formula": "Sc4ZrRh", "space_group": "P4/mmm", "property": "relaxed structure and formation energy", "method": {"name": "r²SCAN", "program": "dft", "known_error": "On alloys and other crystals with few anions or none in our tests, it missed measured formation enthalpies by 0.05 eV per atom and volumes by 1.5% on average. Its competing phases and elements may have used any of our builds. Put on one zero, their energies agreed within 0.13 meV per atom in nine of ten, but about one magnetic run in fifty ended in another state."}, "notes": ["A learned potential took the relaxation's first steps, and DFT finished it. No distortion of lower symmetry was looked for, except any that an order of spins or orbitals brings, so the crystal may be unstable against one.", "The hull is built from a list of measured and predicted phases of these elements, in the same method. Most of those were relaxed by a learned potential and then loosely by DFT, which in a few left the potential's cell as it was.", "In our tests the cohesive energies of 22 transition metals missed by 0.4 eV per atom on average, and a compound carries its elements' errors in proportion.", "The states at the Fermi level are averaged over about 0.1 eV.", "A label such as Sc1 counts that element's sites, in the structure's order.", "The formation energy is relative to hcp Sc (ferromagnetic in r²SCAN, unlike the real metal; the moments lower that metal by about 40 meV per Sc atom), ω-Zr (lower in r²SCAN than its usual form) and fcc Rh.", "Our list of phases has no other structure of this formula, so none was compared."], "caution": "Some of these results are doubtful; see the notes after them.", "structure": {"cell": {"a": 3.282, "c": 12.171}, "sites": [["Sc", "2g", 0, 0, 0.3733], ["Sc", "2h", 0.5, 0.5, 0.1794], ["Zr", "1a", 0, 0, 0], ["Rh", "1d", 0.5, 0.5, 0.5]], "relaxed_in": "r²SCAN", "before_relaxation": {"source": "a calculated one from the Alexandria database", "space_group": "P4/mmm", "cell": {"a": 3.251, "c": 12.41}, "sites": [["Sc", "2g", 0, 0, 0.373], ["Sc", "2h", 0.5, 0.5, 0.175], ["Zr", "1a", 0, 0, 0], ["Rh", "1d", 0.5, 0.5, 0.5]]}}, "values": {"formation_energy_eV_per_atom": -0.305, "energy_above_hull_meV_per_atom": 80, "cohesive_energy_eV_per_atom": 4.85, "band_gap_eV": 0.0, "states_at_fermi_level_per_eV_per_atom": 0.99, "unenhanced_sommerfeld_coefficient_mJ_per_K2_per_mol_of_atoms": 2.33, "density_g_per_cm3": 4.74, "volume_Å3_per_atom": 21.85, "magnetic_order": "antiferromagnetic", "kind_of_order_is_decided_in_this_method": false, "net_moment_μB_per_formula_unit": 0.0, "dimensions_of_bonding": 3, "is_polar": false, "nearest_neighbours_Å": {"Sc–Rh": 2.79, "Sc–Zr": 3.19}, "neighbours": {"Sc1": "4 Rh at 2.79 Å and 9 Sc (1 at 3.08, 4 at 3.28 and 4 at 3.31 Å)", "Sc2": "4 Zr at 3.19 Å and 8 Sc (4 at 3.28 and 4 at 3.31 Å) [cuboctahedron]", "Zr": "8 Sc at 3.19 Å and 4 Zr at 3.28 Å [cuboctahedron]", "Rh": "8 Sc at 2.79 Å [cube]"}, "shortest_distances_of_other_pairs_Å": {"Rh–Rh": 3.28}, "lowest_mixture_of_other_formulas": [{"formula": "Sc57Rh13", "space_group": "Pm-3", "share_of_atoms": 0.618, "formation_energy_eV_per_atom": -0.427, "structure_is_from": "the Materials Project"}, {"formula": "Sc11Rh4", "space_group": "Fm-3m", "share_of_atoms": 0.195, "formation_energy_eV_per_atom": -0.601, "structure_is_by_analogy": true}, {"formula": "ScZr8", "space_group": "P6/mmm", "share_of_atoms": 0.188, "formation_energy_eV_per_atom": -0.02, "structure_is_by_analogy": true}], "energy_above_that_mixture_meV_per_atom": 80}, "notes_on_the_results": {"notes": ["The magnetic order is undecided, since the lowest states are too close to rank with confidence. DFT often gives a metal weak moments that the real one lacks, so this one's may not be real."]}, "run_times": {"relaxation_and_ground_state": ["The learned potential PET-MAD, first guess at the structure, which DFT may not use (6 atoms): 15 s on 4 vCPUs (AMD EPYC).", "r²SCAN single point, 27 runs: from 6 s (6 atoms, 256 k-points, light settings) to 2.7 min (12 atoms, 128 k-points, spin-polarised, light settings) on 4 vCPUs, summing to 22 min.", "r²SCAN single point, 5 runs (12 atoms, spin-polarised): from 13 s to 34 s (both of those: 128 k-points, light settings) on 16 vCPUs, summing to 1.8 min.", "r²SCAN relaxation, 2 runs (spin-polarised): 17 s (6 atoms, 256 k-points, 7 steps) and 27 s (12 atoms, 338 k-points, 4 steps) on 16 vCPUs (AMD EPYC).", "r²SCAN single point, 2 runs (12 atoms, 128 k-points, spin-polarised, light settings): 65 s to 1.8 min each on 4 vCPUs.", "r²SCAN single point with band energies (12 atoms, 338 k-points, bands at 100 k-points, spin-polarised): 30 s on 16 vCPUs (AMD EPYC).", "Together these used 2.5 vCPU-hours."]}}